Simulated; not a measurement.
{"formula": "Sr2NiPt", "space_group": "R3m", "property": "orbital make-up of the electronic states", "method": {"name": "r²SCAN+rVV10, with Löwdin's projections of the states", "program": "our DFT code", "known_error": "In our tests on 61 crystals, our DFT code and VASP agreed within 0.05 eV on a centre and 1 point on a share nine times in ten, but another choice of orbitals often changes a share by 10 to 60% of itself, and typically moves a centre by 0.1 eV, or by 0.3 for an early metal's d and 0.7 for a metal's p."}, "notes": ["Our DFT code projects the states on free atoms' orbitals, made orthogonal by Löwdin's method, and our own script averages over energy, so counts and shares are approximate.", "A shell's centre is the mean energy of the middle 80% of its filled states, over all its element's atoms, and its marks are the means around their 10% and 90% points. Its count includes its share of the bonds, so a formally empty shell has one too.", "Energies are from the Fermi level, and states are counted down to −12 eV. A shell may have gaps between its marks, so its centre is a mean and needn't be a level. Weight in a distant band can pull a mark far out, and the centre too.", "Densities of states are of both spins, and are converged to about 5%, except beside narrow peaks and in dips. Those at the Fermi level are averaged over about 0.1 eV, so beside a steep edge they take in its tail.", "The rest of the states lies in shells that aren't named, such as most elements' outer s, or in no orbital, as between the atoms. Most metals' empty p shells aren't projected on, so their neighbours' counts and shares take in part of that weight.", "The empty d shell of Sr is projected on for the shares, and not for the counts.", "The d shell of Sr is wide enough to take in part of the neighbours' states, so its weight at the Fermi level can be too high.", "These states are calculated without spin–orbit coupling, which would split Pt 5d."], "caution": "The crystal's structure or ground state is in some doubt; see the notes after the results.", "values": {"filled_shells": {"Ni 3d": {"electrons_per_atom": 9.0, "centre_eV": -1.6, "lower_mark_eV": -3.7, "upper_mark_eV": -0.7}, "Pt 5d": {"electrons_per_atom": 9.3, "centre_eV": -3.51, "lower_mark_eV": -4.4, "upper_mark_eV": -1.6}}, "states_at_the_fermi_level_per_eV_per_atom": 0.37, "mean_states_per_eV_per_atom_in_ranges_from_the_fermi_level": {"−1.5 to 0 eV": 1.15, "−0.3 to 0 eV": 0.61, "0 to 0.3 eV": 0.57, "0 to 1.5 eV": 0.75}, "shares_at_the_fermi_level_percent": {"Sr 4d": 46, "Ni 3d": 20, "Pt 5d": 8, "the rest": 27}, "states_at_the_fermi_level_per_eV_per_atom_of_its_element": {"Sr 4d": 0.33, "Ni 3d": 0.29, "Pt 5d": 0.12}}, "structure": {"cell": {"a": 4.217, "c": 23.62}, "sites": [["Sr", "3a", 0, 0, 0], ["Sr", "3a", 0, 0, 0.1687], ["Ni", "3a", 0, 0, 0.4175], ["Pt", "3a", 0, 0, 0.7511]], "relaxed_in": "r²SCAN+rVV10", "starting_structure": "a calculated one from the Alexandria database"}, "ground_state": {"method": "r²SCAN+rVV10", "program": "our DFT code", "energy_above_hull_meV_per_atom": 56, "magnetic_order": "antiferromagnetic", "kind_of_order_is_decided_in_this_method": false}, "notes_on_the_results": {"notes": ["Within 1.5 eV of the Fermi level the density of states, per eV and atom and averaged over about 0.1 eV, is highest (2.11) at −0.95 eV. It stays above half of that from −1.38 to −0.58 eV. Within 1.5 eV of the Fermi level it is lowest (0.37) at the Fermi level.", "The remaining notes are on the crystal's structure and ground state.", "The magnetic order is undecided, since the lowest states are too close to rank with confidence. DFT often gives a metal weak moments that the real one lacks, so this one's may not be real."]}, "run_times": {"this_property": ["Our DFT code, r²SCAN+rVV10 single point with density of states, 2 runs (8 atoms, 10×10×10 k-mesh, 18×18×18 k-mesh for the density of states, spin-polarised): 4.1 to 5.2 min each on 16 vCPUs (AMD EPYC).", "Of these, the runs added for the analysis of the shells (methods run: r²SCAN+rVV10) used 66 vCPU-minutes.", "Of these, the runs added for the analysis of the Fermi level (methods run: r²SCAN+rVV10) used 84 vCPU-minutes.", "A calculation may also rest on runs that weren't added for it."]}}